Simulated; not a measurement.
{"formula": "Na3NpF8", "space_group": "I4/mmm", "property": "relaxed structure and formation energy", "method": {"name": "r²SCAN", "program": "dft", "known_error": "On compounds of Pa to Cm in our tests, with or without rVV10, it missed over 50 measured formation enthalpies by 0.07 to 0.08 eV per atom and 147 volumes by 2.2% on average."}, "notes": ["A learned potential took the relaxation's first steps, and DFT finished it. No distortion of lower symmetry was looked for, except any that an order of spins or orbitals brings, so the crystal may be unstable against one.", "In our tests the cohesive energies of Th to Cm missed by up to 1 eV per atom.", "A label such as Na1 counts that element's sites, in the structure's order.", "The formation energy is relative to bcc Na, α-Np and F₂ molecules.", "A partly filled 5f shell has several states in r²SCAN, and a calculation can end in one that is up to 0.1 eV per atom above the lowest, with another gap and another ranking of the magnetic orders.", "The moments on neptunium are the spins alone, without the orbital moment, which opposes the spin and is usually as large or larger. The real moments on neptunium, and their order, may be quite different, or they may vanish.", "Neptunium has no stable isotope, so this crystal is radioactive.", "r²SCAN can choose the wrong magnetic order, or give one to a crystal that really has none."], "caution": "Some of these results are doubtful; see the notes after them.", "structure": {"cell": {"a": 5.391, "c": 10.757}, "sites": [["Na", "2a", 0, 0, 0], ["Na", "4d", 0, 0.5, 0.25], ["Np", "2b", 0, 0, 0.5], ["F", "16m", 0.2334, 0.2334, 0.3826]], "relaxed_in": "r²SCAN", "before_relaxation": {"source": "a calculated one, made by putting other elements into a structure from the Materials Project or the Crystallography Open Database and relaxing it with the learned potential PET-OMat", "space_group": "I4/mmm", "cell": {"a": 5.496, "c": 10.963}, "sites": [["Na", "2a", 0, 0, 0], ["Na", "4d", 0, 0.5, 0.25], ["Np", "2b", 0, 0, 0.5], ["F", "16m", 0.231, 0.231, 0.384]]}}, "values": {"formation_energy_eV_per_atom": -3.36, "cohesive_energy_eV_per_atom": 4.58, "band_gap_eV": 0.85, "gap_is_direct": false, "least_direct_gap_eV": 0.87, "density_g_per_cm3": 4.87, "volume_Å3_per_atom": 13.03, "magnetic_order": "ferromagnetic", "kind_of_order_is_decided_in_this_method": false, "net_moment_μB_per_formula_unit": 2.0, "dimensions_of_bonding": 3, "is_polar": false, "nearest_neighbours_Å": {"Np–F": 2.18, "Na–F": 2.38}, "neighbours": {"Na1": "8 F at 2.39 Å [NaF₈ cube]", "Na2": "8 F at 2.38 Å [NaF₈ cube]", "Np": "8 F at 2.18 Å [NpF₈ cube]", "F": "1 Np at 2.18 Å and 3 Na (2 at 2.38 and 1 at 2.39 Å)"}, "shortest_distances_of_other_pairs_Å": {"Na–Na": 3.81, "Na–Np": 3.81}}, "measured": ["Measured: formation enthalpy -3714 kJ/mol (298.15 K, derived from reaction data)."], "notes_on_the_results": {"notes": ["The lowest orders that were compared lie within 1 meV per magnetic atom of each other, so in this method the crystal would order only below about 10 K, if at all, unless other pairs of spins couple more strongly.", "Through its 8 F, each Na shares edges with 8 Na and 4 Np. Through its 8 F, Np shares edges with 12 Na.", "No energy above the hull was calculated in this method.", "The magnetic order is undecided, since the lowest states are too close to rank with confidence.", "The gap depends on the order: in r²SCAN and on the same k-points, another state, with opposed spins and no net moment, has a gap that is 0.08 eV wider.", "The band gap is indirect, from the zone-boundary point k = (0.5, 0.5, 0) to the zone-boundary point k = (0.5, 0, 0.5). Both edges of the gap belong to the majority spin. The least direct gap within one spin lies at the zone-boundary point k = (0.5, 0, 0.5). r²SCAN puts the filled 5f levels of neptunium too high and the empty ones too low, so the real gap may be much wider than r²SCAN's, as it was by 1.5 to 2 eV in our tests of three dioxides. Here k is in the reciprocal axes of the conventional cell.", "The f electrons can settle in several states here, and a plain start needn't reach the lowest. So after a first relaxation and search of the magnetic orders, the DFT code searched for it, on coarse settings and with no symmetry imposed. The r²SCAN structure and order were then found again, starting from that search's orbitals, which may have less symmetry than the structure that is given. A lower state may still exist, as in a larger cell. Each search of the orbitals was also tried with a negligible U, of 10⁻⁶ eV, which can change where it ends. The crystal isn't compared with competing phases, since their orbitals weren't searched in that way. The ground state wasn't run with spin–orbit coupling, since such a run can't be started from chosen orbitals here."]}, "run_times": {"relaxation_and_ground_state": ["r²SCAN single point, 11 runs: from 8 s (12 atoms, 75 k-points, spin-polarised) to 4.1 min (12 atoms, 128 k-points, spin-polarised) on 4 vCPUs, summing to 12 min.", "r²SCAN single point, 20 runs (spin-polarised): from 9 s (12 atoms, 75 k-points) to 4.6 min (24 atoms, 108 k-points, light settings) on 16 vCPUs, summing to 18 min.", "r²SCAN single point, 8 runs: from 27 s (12 atoms, 75 k-points, spin-polarised) to 2.6 min (12 atoms, 128 k-points, spin-polarised) on 8 vCPUs (Intel Xeon), summing to 12 min.", "r²SCAN relaxation, 9 runs (spin-polarised): from 13 s (12 atoms, 245 k-points, 2 steps) to 1.7 min (24 atoms, 128 k-points, 2 steps) on 16 vCPUs, summing to 7.3 min.", "r²SCAN relaxation, 2 runs (12 atoms, spin-polarised): 2.2 min (128 k-points, 10 steps) and 5.9 min (245 k-points, 2 steps) on 8 vCPUs (Intel Xeon).", "r²SCAN relaxation (12 atoms, 256 k-points, spin-polarised, 2 steps): 4.9 min on 4 vCPUs (Intel Xeon).", "r²SCAN search for the lowest filling of the orbitals, 2 runs (12 atoms, 16 k-points, spin-polarised, light settings): 20 to 34 s each on 8 vCPUs (Intel Xeon).", "r²SCAN search for the lowest filling of the orbitals, 4 runs (spin-polarised, light settings): from 13 s (12 atoms, 16 k-points) to 91 s (24 atoms, 8 k-points) on 4 vCPUs (Intel Xeon), summing to 2.6 min.", "r²SCAN single point with band energies, 2 runs (12 atoms, 256 k-points, spin-polarised): 4.3 min (bands at 66 k-points) and 8.1 min (bands at 234 k-points) on 4 vCPUs (Intel Xeon).", "Together these used 12 vCPU-hours."]}}